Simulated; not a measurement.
{"formula": "PbBrF", "space_group": "P4/nmm", "property": "the elastic constants, and the bulk, shear and Young's moduli", "method": {"name": "small strains, starting from the crystal as relaxed in optB86b-vdW", "program": "VASP 6.6.1", "run_in": "optB86b-vdW", "as_run": ["VASP strained the relaxed crystal, in optB86b-vdW."], "by_quantity": ["bulk modulus: optB86b-vdW, Hill's mean"], "in_general": "The cell is strained slightly along each independent direction, its atoms are relaxed, and the elastic constants are read from the stresses, in the ground state's own method and magnetic order. The moduli are Hill's means for a dense polycrystal at 0 K. They say how a perfect crystal gives at first, and nothing of when it yields or breaks. Our DFT code, VASP or ABINIT gives the forces and stresses, and our own scripts fit the constants to them. Outside our DFT code they also relax the atoms, and they correct VASP's stress for its cutoff."}, "notes": ["VASP strained the relaxed crystal, in optB86b-vdW."], "structure": {"origin_choice": 2, "cell": {"a": 4.187, "c": 7.597}, "sites": [["Pb", "2c", 0.25, 0.25, 0.1938], ["Br", "2c", 0.25, 0.25, 0.6476], ["F", "2a", 0.75, 0.25, 0]], "relaxed_in": "optB86b-vdW", "starting_structure": "a measured one from the Crystallography Open Database"}, "values": {"bulk_modulus_in_GPa": 46, "shear_modulus_in_GPa": 19, "Young's_modulus_in_GPa": 49}, "notes_on_the_results": {"notes": ["Elastic constants in GPa (atoms relaxed under strains of about 1%, x along a and y in the plane of a and b): C₁₁ = 77.5, C₁₂ = 41.8, C₁₃ = 37.8, C₃₃ = 46.7, C₄₄ = 20.8, C₆₆ = 30.6.", "A polycrystal, by Hill's mean: bulk modulus 46.3 GPa, shear modulus 18.6 GPa, Young's modulus 49.2 GPa, Poisson's ratio 0.32."]}, "run_times": {"this_calculation": ["The learned potential PET-OMat, finite-difference Hessian to precondition DFT's relaxation, 5 runs (6 atoms): 11 to 15 s each on 4 vCPUs (AMD EPYC), summing to 62 s.", "VASP, optB86b-vdW relaxation in a fixed cell for the elastic constants, 5 runs (6 atoms, 128 k-points, 2 steps): 51 s to 1.8 min each on 16 vCPUs (Intel Xeon), summing to 7.1 min.", "Together these used 2.0 vCPU-hours."]}}